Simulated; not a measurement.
{"formula": "Sr4SCl6", "space_group": "P4_2/nmc", "property": "refractive index and optical absorption", "method": {"name": "r²SCAN+rVV10 by independent particles, moved to HSE06's gap, without excitons, local fields, phonons or spin–orbit coupling", "program": "dft", "known_error": "In our tests on 54 crystals with direct gaps over 1.2 eV, it missed the refractive index measured below the gap by 3% on average, while Abbe numbers were about a quarter too high, and absorption near the edge was often only half the measured."}, "notes": ["The remaining notes are on the crystal's structure and ground state.", "The gap of a halide in r²SCAN+rVV10 is typically 25 to 35% too narrow, by our tests."], "structure": {"origin_choice": 2, "cell": {"a": 9.701, "c": 6.954}, "sites": [["Sr", "8g", 0.25, 0.0068, 0.0543], ["S", "2a", 0.75, 0.25, 0.75], ["Cl", "4d", 0.25, 0.25, 0.3091], ["Cl", "8f", 0.5368, 0.4632, 0.25]], "relaxed_in": "r²SCAN+rVV10", "starting_structure": "a calculated one from the Alexandria database"}, "values": {"refractive_index_at_long_wavelengths": 1.73, "electronic_permittivity": 2.99, "refractive_index_at_589_nm": 1.76, "refractive_index_at_589_nm_by_polarisation": {"across c": 1.76, "along c": 1.75}, "birefringence_at_long_wavelengths": 0.007, "birefringence_at_589_nm": 0.007, "abbe_number": 36, "onset_of_direct_absorption_at_1_per_μm_eV": 5.29, "onset_above_band_gap_eV": 0.08, "onset_of_direct_absorption_at_10_per_μm_eV": 5.82, "direct_absorption_at_589_nm_per_μm": 0, "efficiency_of_an_ideal_solar_cell_0.5_μm_thick_by_direct_absorption_percent": 0.0}, "ground_state": {"method": "r²SCAN+rVV10", "program": "dft", "energy_above_hull_meV_per_atom": 51, "magnetic_order": "none"}, "notes_on_the_results": {"notes": ["Every transition is moved up by 0.65 eV, which makes the least direct gap 5.21 eV, as in HSE06. That is also its band gap.", "The transition across r²SCAN+rVV10's least direct gap, at Γ, is allowed: its Kane energy 2|p|²/m is 1.51 eV, as a mean over polarisations (2.3 across c and 0.00 along c). That is summed over the 3 transitions within about 0.03 eV of the lowest. Another strong transition lies only 0.07 eV higher, and isn't counted.", "The polarisations' onsets lie close together: their spread, from where one reaches 1 per μm to where all do, is 0.02 eV.", "Up to 12 eV, the mean ε₂, smoothed by 0.1 eV, has peaks of 2.5 at 6.6 eV and 5.9 at 9.4 eV.", "The onsets share the error of HSE06's gap. In our tests on crystals other than halides to which it gave 4 to 6 eV, HSE06 missed 14 measured band gaps by 0.4 eV on average, nearly always too narrow, and 28 edges of absorption by as much, either way."]}, "run_times": {"this_property": ["HSE06 single point with band energies (22 atoms, 8 k-points, bands at 2 k-points): 25 s on 16 vCPUs (Intel Xeon).", "r²SCAN+rVV10 single point with independent-particle optics (22 atoms, 24 k-points, 12-point k-mesh for the optics, 243 bands, k·p interpolation between the k-points): 2.4 min on 4 vCPUs (Intel Xeon).", "r²SCAN+rVV10 single point with independent-particle optics (22 atoms, 24 k-points, 1 k-point for the optics, 103 empty bands): 60 s on 4 vCPUs (Intel Xeon).", "Together these used 20 vCPU-minutes."]}}